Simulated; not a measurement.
{"material": "amorphous Ti₀.₇Hf₀.₃O₂ on Si", "family": "amorphous insulators on silicon, germanium and other cubic channels", "design": {"channel": "Si", "host": "Ti", "guest": "Hf", "share": 0.3, "nitrogen": 0}, "what": "one periodic stack of amorphous Ti₀.₇Hf₀.₃O₂ and Si(001), with two interfaces", "formula": "Hf11Ti26O90Si88", "method": "A stack is periodic, with two abrupt interfaces on Si(001), and has no native oxide, interlayer, hydrogen or fixed charge. The insulator has just enough extra anions to take the electrons of the faces' cut bonds. The insulator was melted and quenched between the faces by the learned potential PET-MAD, with every mass set to 25 u, under restraints that keep the channel whole, its back bonds free of anions, the anions apart and the film unpolarised. Then r²SCAN relaxed it for up to about eight steps at one k-point, with the channel's inner planes held, and lined up the two sides by the potentials at their atoms. The insulator's edges are medians over 6 cells of the glass alone, which PET-MAD quenched and r²SCAN relaxed. They are from PBE0 with 1/ε∞ of exact exchange, in one snapshot of PET-MAD's zero-point and 300 K vibrations. The channel's edges are HSE06's at r²SCAN's lattice, with the valence edge raised as spin–orbit coupling raises r²SCAN's. The code is our DFT code, but for the channel's lattice and spin–orbit shift and the glass's ε∞, which are VASP's.", "check_against_measurements": {"summary": "This method failed its check, against internal photoemission from one group on 12 channels and photoemission from seven groups on silicon. Between channels, a change in the insulator's conduction edge over the channel's valence edge was 0.68 eV off (root mean square), where 0.5 was allowed and predicting no change gives 0.70. A change of insulator was 0.69 eV off for electrons, against 0.64, and 0.87 for holes, against 0.92. Without silica, both were about twice as far off as predicting no change. Against internal photoemission, the conduction edges of insulators other than silica lay 0.5 eV too low on silicon, on average, and 0.5 eV too high on germanium. Barriers for holes were 0.7 eV too high on average, and Al₂O₃'s and HfO₂'s on silicon 0.9 to 2.3 eV too high. Nine of the alloy channels weren't compared, SiGe among them. The channel's gap, which the barrier for electrons subtracts, is unchecked, as are the density, the permittivity and the bonds.", "properties": {}}, "caveats": ["The potential feels no long-range field, and it sets where the ions near the interface end up, and so the interface's dipole. Melting eight pairs again in r²SCAN moved their mean barriers by up to 0.7 eV, and the standard errors leave that out.", "A stack has a gap if r²SCAN gives it over 0.3 eV at its one k-point. The others are averaged in, and the mean is unsound if they are the majority.", "By our own rule, a cell is partly crystallised if its cations' strongest Bragg peak is over half a perfect crystal's. Glassy ones have 0.15 to 0.4 of it, and some lie between.", "The hybrid's gaps of these glasses can miss those of real films by about 2 eV either way. Silica's is 9.9 eV against a measured 8.9 (Afanas'ev and Stesmans, 2000)."], "against_photoemission": "This very pair wasn't compared. In the check's TiO₂ on Si, the barrier for holes is 1.13 eV above one group's measured value. This design may miss by another amount.", "this_stack": {"electron_barrier_ev": 0.355, "hole_barrier_ev": 3.446, "r2scan_gap_at_one_k_point_ev": 0.029}, "mean_of_all_stacks": {"electron_barrier_ev": 0.299, "hole_barrier_ev": 3.501, "percent_with_a_gap": 60.0}, "partly_crystallised": false, "strongest_bragg_peak_of_the_cations": 0.229, "mean_atom_of_the_channel_faces": {"bonds_to_insulator_anions": 2.125, "bonds_to_insulator_cations": 0.0, "bonds_along_the_face": 0.0, "share_with_under_four_bonds": 0.0}, "largest_force_left_ev_angstrom": 0.123, "quench_ps": 13.8, "structure_from_learned_potential": {"lattice_angstrom": [[10.88, 0.0, 0.0], [0.0, 10.88, 0.0], [0.0, 0.0, 29.709]], "sites_fractional": [["Si", 0.9396, 0.9939, 0.4803], ["Si", 0.2774, 0.2603, 0.4588], ["Si", 0.0369, 0.5073, 0.4604], ["Si", 0.2251, 0.7314, 0.4547], ["Si", 0.5212, 0.0173, 0.4548], ["Si", 0.7266, 0.2254, 0.458], ["Si", 0.4784, 0.4725, 0.4569], ["Si", 0.787, 0.7705, 0.4586], ["Si", 0.1334, 0.367, 0.4129], ["Si", 0.3792, 0.123, 0.4105], ["Si", 0.1279, 0.8659, 0.4064], ["Si", 0.3754, 0.6229, 0.4128], ["Si", 0.6238, 0.3702, 0.4127], ["Si", 0.8788, 0.1207, 0.4169], ["Si", 0.6326, 0.8698, 0.4136], ["Si", 0.8781, 0.6099, 0.4171], ["Si", 0.0003, 0.2471, 0.3687], ["Si", 0.2499, 0.0001, 0.366], ["Si", 0.9942, 0.7421, 0.3664], ["Si", 0.2507, 0.4989, 0.3662], ["Si", 0.5005, 0.25, 0.3651], ["Si", 0.753, 0.0002, 0.3675], ["Si", 0.5014, 0.7495, 0.3677], ["Si", 0.7498, 0.4975, 0.3682], ["Si", 0.125, 0.125, 0.3204], ["Si", 0.375, 0.375, 0.3204], ["Si", 0.125, 0.625, 0.3204], ["Si", 0.375, 0.875, 0.3204], ["Si", 0.625, 0.125, 0.3204], ["Si", 0.875, 0.375, 0.3204], ["Si", 0.625, 0.625, 0.3204], ["Si", 0.875, 0.875, 0.3204], ["Si", 0.0, 0.0, 0.2747], ["Si", 0.25, 0.25, 0.2747], ["Si", 0.0, 0.5, 0.2747], ["Si", 0.25, 0.75, 0.2747], ["Si", 0.5, 0.0, 0.2747], ["Si", 0.75, 0.25, 0.2747], ["Si", 0.5, 0.5, 0.2747], ["Si", 0.75, 0.75, 0.2747], ["Si", 0.125, 0.375, 0.2289], ["Si", 0.375, 0.125, 0.2289], ["Si", 0.125, 0.875, 0.2289], ["Si", 0.375, 0.625, 0.2289], ["Si", 0.625, 0.375, 0.2289], ["Si", 0.875, 0.125, 0.2289], ["Si", 0.625, 0.875, 0.2289], ["Si", 0.875, 0.625, 0.2289], ["Si", 0.0, 0.25, 0.1831], ["Si", 0.25, 0.0, 0.1831], ["Si", 0.0, 0.75, 0.1831], ["Si", 0.25, 0.5, 0.1831], ["Si", 0.5, 0.25, 0.1831], ["Si", 0.75, 0.0, 0.1831], ["Si", 0.5, 0.75, 0.1831], ["Si", 0.75, 0.5, 0.1831], ["Si", 0.125, 0.125, 0.1373], ["Si", 0.375, 0.375, 0.1373], ["Si", 0.125, 0.625, 0.1373], ["Si", 0.375, 0.875, 0.1373], ["Si", 0.625, 0.125, 0.1373], ["Si", 0.875, 0.375, 0.1373], ["Si", 0.625, 0.625, 0.1373], ["Si", 0.875, 0.875, 0.1373], ["Si", 0.9956, 0.9995, 0.0917], ["Si", 0.2503, 0.2523, 0.091], ["Si", 0.9955, 0.5047, 0.0895], ["Si", 0.2421, 0.7522, 0.0901], ["Si", 0.4956, 0.0082, 0.0895], ["Si", 0.7462, 0.2552, 0.0899], ["Si", 0.502, 0.5026, 0.0893], ["Si", 0.7432, 0.7554, 0.0914], ["Si", 0.1213, 0.3737, 0.046], ["Si", 0.3709, 0.1327, 0.0407], ["Si", 0.1109, 0.8744, 0.0428], ["Si", 0.3723, 0.6301, 0.0452], ["Si", 0.6274, 0.3801, 0.0397], ["Si", 0.8706, 0.1251, 0.0471], ["Si", 0.6178, 0.8786, 0.0443], ["Si", 0.8685, 0.6382, 0.0443], ["Si", 0.0239, 0.2172, 0.003], ["Si", 0.2331, 0.0023, 0.9984], ["Si", 0.9562, 0.7858, 0.9933], ["Si", 0.2624, 0.4861, 0.0025], ["Si", 0.474, 0.2838, 0.9934], ["Si", 0.7528, 0.9958, 0.9999], ["Si", 0.453, 0.7946, 0.001], ["Si", 0.7397, 0.5294, 0.9953], ["Ti", 0.7159, 0.8771, 0.8572], ["O", 0.3269, 0.5403, 0.6631], ["O", 0.8414, 0.4089, 0.7065], ["O", 0.8304, 0.7432, 0.844], ["O", 0.2067, 0.5465, 0.9571], ["O", 0.8778, 0.9096, 0.6189], ["O", 0.8937, 0.8499, 0.7234], ["Ti", 0.4926, 0.6295, 0.6668], ["O", 0.9535, 0.2723, 0.9594], ["Ti", 0.7629, 0.5593, 0.8189], ["Ti", 0.1142, 0.4875, 0.5623], ["O", 0.0703, 0.13, 0.58], ["O", 0.9, 0.5351, 0.8658], ["O", 0.1806, 0.5292, 0.8287], ["O", 0.3575, 0.3631, 0.8726], ["O", 0.3643, 0.2783, 0.6373], ["O", 0.2388, 0.1993, 0.5074], ["Ti", 0.1747, 0.0745, 0.5409], ["Hf", 0.9438, 0.0769, 0.6246], ["O", 0.8603, 0.8991, 0.9831], ["Ti", 0.8468, 0.6578, 0.9056], ["O", 0.2702, 0.9562, 0.5808], ["Ti", 0.0986, 0.0055, 0.8094], ["Ti", 0.7009, 0.4095, 0.6728], ["Ti", 0.48, 0.5073, 0.7604], ["O", 0.5319, 0.5228, 0.5045], ["O", 0.366, 0.386, 0.985], ["O", 0.3994, 0.6214, 0.8073], ["O", 0.58, 0.4996, 0.7056], ["O", 0.5636, 0.8135, 0.847], ["O", 0.4479, 0.9765, 0.5005], ["Hf", 0.3175, 0.899, 0.893], ["O", 0.7777, 0.9119, 0.7945], ["O", 0.0417, 0.8485, 0.8098], ["O", 0.9349, 0.2693, 0.8482], ["Hf", 0.3819, 0.2823, 0.81], ["O", 0.2344, 0.9542, 0.945], ["Ti", 0.0857, 0.1088, 0.7165], ["O", 0.626, 0.115, 0.474], ["O", 0.7213, 0.049, 0.8677], ["O", 0.4665, 0.013, 0.899], ["O", 0.7739, 0.4596, 0.6204], ["O", 0.7632, 0.7275, 0.6025], ["O", 0.0067, 0.6009, 0.5832], ["O", 0.7179, 0.7825, 0.9129], ["O", 0.412, 0.6578, 0.7268], ["O", 0.0976, 0.402, 0.8913], ["Ti", 0.082, 0.3652, 0.8279], ["Ti", 0.3769, 0.8716, 0.5387], ["Hf", 0.55, 0.3995, 0.8831], ["O", 0.3471, 0.9534, 0.6996], ["O", 0.1519, 0.2498, 0.7045], ["O", 0.6272, 0.6111, 0.9719], ["Ti", 0.3629, 0.9727, 0.764], ["O", 0.4492, 0.5508, 0.9079], ["Hf", 0.8086, 0.0342, 0.7397], ["O", 0.3437, 0.849, 0.8073], ["O", 0.1267, 0.6263, 0.4701], ["O", 0.7733, 0.2554, 0.5089], ["O", 0.9122, 0.8582, 0.4594], ["O", 0.4119, 0.1152, 0.7838], ["O", 0.6275, 0.265, 0.665], ["O", 0.5334, 0.5407, 0.6169], ["O", 0.4234, 0.7817, 0.6463], ["Ti", 0.9009, 0.791, 0.7831], ["O", 0.8279, 0.512, 0.949], ["O", 0.0812, 0.9989, 0.4988], ["Ti", 0.5088, 0.2007, 0.6272], ["O", 0.9652, 0.7227, 0.942], ["O", 0.5679, 0.2127, 0.5697], ["O", 0.2751, 0.7929, 0.5014], ["O", 0.9774, 0.0856, 0.7723], ["Hf", 0.2302, 0.3779, 0.6631], ["O", 0.1898, 0.0121, 0.7574], ["Ti", 0.5073, 0.7553, 0.7918], ["O", 0.1258, 0.019, 0.662], ["Ti", 0.8633, 0.5972, 0.6145], ["O", 0.8819, 0.6224, 0.7705], ["O", 0.4564, 0.7849, 0.9437], ["O", 0.0149, 0.4129, 0.7732], ["O", 0.2564, 0.7169, 0.8774], ["O", 0.6276, 0.6384, 0.7841], ["O", 0.5208, 0.42, 0.8129], ["Hf", 0.4495, 0.5752, 0.5596], ["O", 0.3754, 0.3692, 0.4713], ["O", 0.1121, 0.5197, 0.6967], ["O", 0.7119, 0.9634, 0.6867], ["O", 0.6507, 0.9683, 0.5667], ["O", 0.1751, 0.6961, 0.7567], ["O", 0.8526, 0.0028, 0.5259], ["Ti", 0.2568, 0.9121, 0.6486], ["O", 0.6643, 0.5656, 0.876], ["Ti", 0.7093, 0.141, 0.5505], ["Ti", 0.5878, 0.115, 0.9087], ["O", 0.1256, 0.1172, 0.9883], ["O", 0.4912, 0.0404, 0.6387], ["O", 0.731, 0.3204, 0.8941], ["O", 0.5235, 0.2634, 0.9404], ["O", 0.8058, 0.1653, 0.5984], ["O", 0.3552, 0.9007, 0.0107], ["O", 0.7179, 0.1599, 0.771], ["O", 0.7561, 0.4057, 0.8057], ["Ti", 0.2305, 0.6484, 0.7016], ["O", 0.0311, 0.4424, 0.5101], ["O", 0.1252, 0.3829, 0.6096], ["O", 0.5568, 0.2223, 0.8522], ["O", 0.1945, 0.255, 0.8126], ["O", 0.9236, 0.1184, 0.6904], ["O", 0.6387, 0.743, 0.6782], ["Ti", 0.7713, 0.8676, 0.5609], ["O", 0.3647, 0.3911, 0.752], ["O", 0.2028, 0.0051, 0.8554], ["O", 0.4752, 0.7516, 0.556], ["O", 0.273, 0.5397, 0.5563], ["O", 0.5213, 0.891, 0.7511], ["O", 0.1821, 0.7723, 0.6632], ["Hf", 0.2581, 0.5158, 0.8944], ["Ti", 0.9594, 0.5064, 0.7298], ["Ti", 0.2426, 0.6824, 0.8135], ["O", 0.8861, 0.6533, 0.6724], ["Hf", 0.911, 0.3727, 0.9081], ["O", 0.748, 0.7649, 0.5115], ["Ti", 0.5694, 0.6718, 0.9191], ["Hf", 0.5313, 0.9047, 0.681], ["O", 0.6759, 0.0586, 0.9586], ["Ti", 0.7992, 0.8051, 0.6678], ["Hf", 0.7514, 0.2268, 0.8313]]}, "structure_after_r2scan": {"lattice_angstrom": [[10.88, 0.0, 0.0], [0.0, 10.88, 0.0], [0.0, 0.0, 29.709]], "sites_fractional": [["Si", 0.9426, 0.9956, 0.4804], ["Si", 0.2798, 0.2614, 0.4588], ["Si", 0.0389, 0.5082, 0.4612], ["Si", 0.2261, 0.7313, 0.4543], ["Si", 0.5235, 0.0184, 0.4551], ["Si", 0.7284, 0.225, 0.4586], ["Si", 0.4801, 0.4722, 0.4568], ["Si", 0.7871, 0.7721, 0.4593], ["Si", 0.1338, 0.3673, 0.4136], ["Si", 0.38, 0.1224, 0.411], ["Si", 0.1294, 0.8672, 0.4061], ["Si", 0.3767, 0.6226, 0.4128], ["Si", 0.6258, 0.3703, 0.4127], ["Si", 0.8796, 0.1208, 0.417], ["Si", 0.633, 0.8697, 0.4144], ["Si", 0.8783, 0.6101, 0.4183], ["Si", 0.001, 0.2478, 0.3687], ["Si", 0.2513, 0.0008, 0.3656], ["Si", 0.9942, 0.7421, 0.367], ["Si", 0.2506, 0.4987, 0.3663], ["Si", 0.5007, 0.2499, 0.3652], ["Si", 0.7528, 0.0001, 0.3678], ["Si", 0.5019, 0.7502, 0.3677], ["Si", 0.751, 0.4985, 0.3681], ["Si", 0.125, 0.125, 0.3204], ["Si", 0.375, 0.375, 0.3204], ["Si", 0.125, 0.625, 0.3204], ["Si", 0.375, 0.875, 0.3204], ["Si", 0.625, 0.125, 0.3204], ["Si", 0.875, 0.375, 0.3204], ["Si", 0.625, 0.625, 0.3204], ["Si", 0.875, 0.875, 0.3204], ["Si", 0.0, 0.0, 0.2747], ["Si", 0.25, 0.25, 0.2747], ["Si", 0.0, 0.5, 0.2747], ["Si", 0.25, 0.75, 0.2747], ["Si", 0.5, 0.0, 0.2747], ["Si", 0.75, 0.25, 0.2747], ["Si", 0.5, 0.5, 0.2747], ["Si", 0.75, 0.75, 0.2747], ["Si", 0.125, 0.375, 0.2289], ["Si", 0.375, 0.125, 0.2289], ["Si", 0.125, 0.875, 0.2289], ["Si", 0.375, 0.625, 0.2289], ["Si", 0.625, 0.375, 0.2289], ["Si", 0.875, 0.125, 0.2289], ["Si", 0.625, 0.875, 0.2289], ["Si", 0.875, 0.625, 0.2289], ["Si", 0.0, 0.25, 0.1831], ["Si", 0.25, 0.0, 0.1831], ["Si", 0.0, 0.75, 0.1831], ["Si", 0.25, 0.5, 0.1831], ["Si", 0.5, 0.25, 0.1831], ["Si", 0.75, 0.0, 0.1831], ["Si", 0.5, 0.75, 0.1831], ["Si", 0.75, 0.5, 0.1831], ["Si", 0.125, 0.125, 0.1373], ["Si", 0.375, 0.375, 0.1373], ["Si", 0.125, 0.625, 0.1373], ["Si", 0.375, 0.875, 0.1373], ["Si", 0.625, 0.125, 0.1373], ["Si", 0.875, 0.375, 0.1373], ["Si", 0.625, 0.625, 0.1373], ["Si", 0.875, 0.875, 0.1373], ["Si", 0.9949, 0.9994, 0.0922], ["Si", 0.2497, 0.2537, 0.0913], ["Si", 0.9958, 0.5048, 0.0904], ["Si", 0.2423, 0.7529, 0.0905], ["Si", 0.4949, 0.0086, 0.0899], ["Si", 0.7462, 0.2554, 0.0906], ["Si", 0.502, 0.503, 0.0899], ["Si", 0.743, 0.7561, 0.092], ["Si", 0.1199, 0.3756, 0.0465], ["Si", 0.3711, 0.1347, 0.0413], ["Si", 0.1118, 0.8756, 0.0434], ["Si", 0.3727, 0.6302, 0.0461], ["Si", 0.6279, 0.3802, 0.0404], ["Si", 0.8705, 0.1268, 0.0479], ["Si", 0.6183, 0.8795, 0.0452], ["Si", 0.8704, 0.6389, 0.0457], ["Si", 0.0233, 0.219, 0.0043], ["Si", 0.2323, 0.0063, 0.0002], ["Si", 0.9562, 0.7877, 0.9959], ["Si", 0.2622, 0.4875, 0.0043], ["Si", 0.4725, 0.2864, 0.9957], ["Si", 0.754, 0.9962, 0.002], ["Si", 0.4531, 0.7954, 0.0033], ["Si", 0.7414, 0.5305, 0.9981], ["Ti", 0.7172, 0.8826, 0.8586], ["O", 0.3305, 0.5421, 0.6657], ["O", 0.8468, 0.4134, 0.7111], ["O", 0.8331, 0.7484, 0.8465], ["O", 0.2067, 0.5508, 0.9591], ["O", 0.8863, 0.9118, 0.6207], ["O", 0.8966, 0.8515, 0.7257], ["Ti", 0.496, 0.6341, 0.6684], ["O", 0.9505, 0.2743, 0.9611], ["Ti", 0.7608, 0.5654, 0.8201], ["Ti", 0.1178, 0.4892, 0.5633], ["O", 0.0766, 0.1297, 0.5807], ["O", 0.9003, 0.5397, 0.8685], ["O", 0.1826, 0.533, 0.8323], ["O", 0.36, 0.3676, 0.8746], ["O", 0.3753, 0.2863, 0.6389], ["O", 0.2408, 0.2011, 0.5077], ["Ti", 0.1789, 0.0748, 0.5412], ["Hf", 0.9548, 0.0763, 0.6273], ["O", 0.8612, 0.9008, 0.9844], ["Ti", 0.8499, 0.6633, 0.9071], ["O", 0.2746, 0.9563, 0.5796], ["Ti", 0.1058, 0.0037, 0.8104], ["Ti", 0.7073, 0.4133, 0.6775], ["Ti", 0.4815, 0.5125, 0.7628], ["O", 0.535, 0.5234, 0.5042], ["O", 0.3644, 0.3874, 0.9856], ["O", 0.3982, 0.6227, 0.8087], ["O", 0.5822, 0.5051, 0.7067], ["O", 0.5649, 0.8252, 0.8464], ["O", 0.451, 0.9782, 0.5013], ["Hf", 0.3197, 0.9022, 0.8959], ["O", 0.7856, 0.9174, 0.7973], ["O", 0.0522, 0.8447, 0.8113], ["O", 0.9346, 0.274, 0.85], ["Hf", 0.3843, 0.2869, 0.8118], ["O", 0.2343, 0.9561, 0.9466], ["Ti", 0.0959, 0.1086, 0.7167], ["O", 0.627, 0.1168, 0.4743], ["O", 0.7214, 0.0538, 0.8696], ["O", 0.4679, 0.0166, 0.9017], ["O", 0.7732, 0.464, 0.6244], ["O", 0.7713, 0.7297, 0.6033], ["O", 0.0116, 0.6008, 0.5861], ["O", 0.7171, 0.7853, 0.9145], ["O", 0.4137, 0.6629, 0.7282], ["O", 0.0983, 0.4039, 0.8935], ["Ti", 0.0837, 0.3676, 0.8307], ["Ti", 0.3798, 0.8703, 0.5385], ["Hf", 0.5512, 0.4034, 0.8853], ["O", 0.3539, 0.9658, 0.7], ["O", 0.1611, 0.2516, 0.7054], ["O", 0.628, 0.6147, 0.9758], ["Ti", 0.3718, 0.9794, 0.7638], ["O", 0.4517, 0.5527, 0.9113], ["Hf", 0.8171, 0.0381, 0.7417], ["O", 0.3425, 0.8484, 0.8048], ["O", 0.1273, 0.6282, 0.4708], ["O", 0.7771, 0.2566, 0.5091], ["O", 0.9124, 0.8593, 0.4603], ["O", 0.4184, 0.1223, 0.7849], ["O", 0.6377, 0.2667, 0.6693], ["O", 0.5309, 0.5491, 0.6174], ["O", 0.422, 0.7916, 0.6471], ["Ti", 0.9061, 0.7945, 0.7855], ["O", 0.8271, 0.5142, 0.9513], ["O", 0.0843, 0.9997, 0.499], ["Ti", 0.5202, 0.2082, 0.6297], ["O", 0.9674, 0.7254, 0.9441], ["O", 0.5803, 0.2206, 0.5726], ["O", 0.277, 0.7937, 0.501], ["O", 0.9848, 0.0837, 0.7742], ["Hf", 0.2355, 0.3798, 0.6637], ["O", 0.1965, 0.0143, 0.7588], ["Ti", 0.5042, 0.7615, 0.7927], ["O", 0.131, 0.0218, 0.6633], ["Ti", 0.8676, 0.5997, 0.6176], ["O", 0.8833, 0.6264, 0.7736], ["O", 0.459, 0.7869, 0.9458], ["O", 0.0211, 0.4216, 0.7759], ["O", 0.2612, 0.7213, 0.8792], ["O", 0.6273, 0.6406, 0.7865], ["O", 0.5223, 0.4248, 0.8149], ["Hf", 0.452, 0.5759, 0.5591], ["O", 0.3762, 0.3711, 0.4722], ["O", 0.1137, 0.5186, 0.6962], ["O", 0.7178, 0.9671, 0.6888], ["O", 0.6591, 0.9738, 0.5687], ["O", 0.1707, 0.6856, 0.7585], ["O", 0.8572, 0.0048, 0.5264], ["Ti", 0.2694, 0.9077, 0.6492], ["O", 0.6645, 0.5704, 0.8783], ["Ti", 0.7201, 0.1453, 0.553], ["Ti", 0.5895, 0.1186, 0.9112], ["O", 0.1251, 0.1204, 0.9888], ["O", 0.5022, 0.0479, 0.6395], ["O", 0.731, 0.3236, 0.8963], ["O", 0.5242, 0.2649, 0.9429], ["O", 0.8188, 0.1685, 0.5999], ["O", 0.355, 0.9008, 0.012], ["O", 0.7257, 0.1629, 0.7728], ["O", 0.7555, 0.4101, 0.808], ["Ti", 0.2318, 0.6479, 0.7034], ["O", 0.0348, 0.4433, 0.5111], ["O", 0.1332, 0.3818, 0.6095], ["O", 0.5582, 0.2274, 0.8542], ["O", 0.1978, 0.26, 0.815], ["O", 0.9306, 0.1209, 0.6925], ["O", 0.6404, 0.7471, 0.6777], ["Ti", 0.7773, 0.8703, 0.5617], ["O", 0.3679, 0.3948, 0.754], ["O", 0.2096, 0.008, 0.8565], ["O", 0.4794, 0.7518, 0.5561], ["O", 0.275, 0.5465, 0.557], ["O", 0.5281, 0.8943, 0.7512], ["O", 0.1856, 0.775, 0.6665], ["Hf", 0.261, 0.5195, 0.897], ["Ti", 0.966, 0.5137, 0.7322], ["Ti", 0.2423, 0.686, 0.8155], ["O", 0.8911, 0.6549, 0.675], ["Hf", 0.9107, 0.3768, 0.9104], ["O", 0.7485, 0.7684, 0.5125], ["Ti", 0.5729, 0.6732, 0.9229], ["Hf", 0.5375, 0.9106, 0.682], ["O", 0.6774, 0.06, 0.9604], ["Ti", 0.8043, 0.8102, 0.6695], ["Hf", 0.7527, 0.2321, 0.8331]]}, "definitions": "The barrier for holes is the channel's valence edge less the insulator's, and that for electrons is the insulator's conduction edge less the channel's. By our own rule, the glass's valence edge passes over one filled level for every 20 anions, which in oxides usually puts it 0.2 to 0.7 eV under the highest, and with nitrogen can put it further. Its conduction edge passes over up to as many empty levels that are spread over fewer than ten atoms.", "run_times": ["r²SCAN and HSE06 on the channel's crystal in our DFT code (8 atoms): 26 s on 16 vCPUs (Intel Xeon).", "melt, quench and vibrations of the glass with PET-MAD, 6 runs (102 atoms): 1,561 to 2,541 s each on 4 vCPUs (AMD EPYC).", "r²SCAN relaxation of the glass in our DFT code, 6 runs (102 atoms): 176 to 588 s each on 16 vCPUs (AMD EPYC).", "levels of the glass in our DFT code, once with HSE06 and twice with dielectric-dependent PBE0, 6 runs (102 atoms): 340 to 670 s each on 16 vCPUs (AMD EPYC).", "melt and quench of the insulator on the channel with PET-MAD, 10 runs (215 atoms): 969 to 2,404 s each on 16 vCPUs (AMD EPYC).", "r²SCAN relaxation of the stack in our DFT code, 10 runs (215 atoms): 167 to 380 s each on 16 vCPUs (AMD EPYC, Intel Xeon)."]}